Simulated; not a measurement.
{"formula": "La2Ni2Ag", "space_group": "P4/mbm", "property": "plasma frequency and Fermi velocity", "method": {"name": "r²SCAN", "program": "The DFT code and BoltzTraP2 26.3.1", "known_error": "In our tests on 28 metals, its plasma frequencies missed the measured ones by 13% in the median and were mostly too high, most of all in the magnets Fe and FeSn, at 1.7 and 2.6 times the measured."}, "notes": ["BoltzTraP2 interpolated the bands from 252 irreducible k-points. The sums over the Fermi surface are at 300 K, without spin–orbit coupling. The plasma frequency is Drude's, unscreened. All electrons are taken to have one mean free path λ, which isn't calculated. Correlations that make electrons heavier are left out."], "structure": {"cell": {"a": 7.537, "c": 3.818}, "sites": [["La", "4g", 0.1796, 0.6796, 0], ["Ni", "4h", 0.3846, 0.8846, 0.5], ["Ag", "2b", 0, 0, 0.5]], "relaxed_in": "r²SCAN", "starting_structure": "a calculated one from the Open Quantum Materials Database"}, "values": {"plasma_frequency_eV": 3.2, "rms_fermi_velocity_1e5_m_per_s": 3.23, "resistivity_times_mean_free_path_1e-16_ohm_m2": 16.9, "lowest_plasma_frequency_eV": 3.19, "highest_plasma_frequency_eV": 3.2, "resistivity_times_mean_free_path_along_best_axis_1e-16_ohm_m2": 15.8, "resistivity_times_mean_free_path_along_worst_axis_1e-16_ohm_m2": 17.5}, "ground_state": {"method": "r²SCAN", "program": "dft", "energy_above_hull_meV_per_atom": 29, "magnetic_order": "none"}, "notes_on_the_results": {"notes": ["The plasma frequency is 3.20 eV in the ab plane and 3.19 along c, with a root mean square of 3.20. On their own k-mesh, these sums have 0.82 states per eV and atom at the Fermi level.", "The resistivity times λ is 17.5 × 10⁻¹⁶ Ω m² in the ab plane and 15.8 along c, with a harmonic mean of 16.9.", "The remaining notes are on the crystal's structure and ground state.", "The crystal lies 29 meV per atom above another structure of this formula, one from Alexandria in space group Cmmm."]}, "run_times": {"this_property": ["r²SCAN single point with band energies (10 atoms, 216 k-points, bands at 48 k-points): 15 s on 4 vCPUs (AMD EPYC).", "r²SCAN single point with band energies, 4 runs (10 atoms, 216 k-points): from 14 s (bands at 110 k-points) to 32 s (bands at 320 k-points) on 16 vCPUs, summing to 84 s.", "BoltzTraP2, band interpolation and Boltzmann transport, 3 runs (10 atoms): from 3 s (8 bands, 48 irreducible k-points) to 3 s (7 bands, 252 irreducible k-points) on 4 vCPUs (Intel Xeon), summing to 9 s.", "Together these used 24 vCPU-minutes."]}}